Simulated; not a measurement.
{"formula": "TeO3", "space_group": "R-3c", "property": "point defect", "of": {"defect": "C on O's site"}, "method": {"name": "HSE06 supercell at one k-point, with the atoms held where r²SCAN left them after a search in PBEsol, and corrected for its size", "program": "VASP 6.6.1, with our DFT code for the band gap and the permittivities, and pydefect 0.10.1 for the correction", "known_error": "Only two deep acceptors' levels were checked, which were 0.06 and 0.13 eV deeper than measured."}, "notes": ["Charges from +4 to −2 were calculated, in a supercell of 64 atoms whose images lie 9.9 Å apart. There, at one mean-value k-point, away from Γ, VASP relaxed 23 defect structures with PBEsol, and then, with r²SCAN, the best at each charge that the defect held. A relaxation stops, often at its first step in the second functional, once it is predicted to gain under 4 meV more in the first or 8 meV in the second, and that gain is counted. One that runs out of steps may have up to 50 meV left. The size correction (after Kumagai and Oba) uses a static permittivity of 11.6 to 14.7 by axis.", "The remaining notes are on the crystal's structure and ground state.", "The gap in r²SCAN is typically 20 to 30% too narrow, by our tests."], "caution": "Some of these results are doubtful; see the notes after them.", "values": {"host_band_gap_eV": 2.93, "stable_charges": [4, 2, 0], "further_charges_may_be_stable": true, "transition_levels": [{"charges": "+4/+2", "above_valence_band_eV": null, "below_conduction_band_eV": null}, {"charges": "+2/0", "above_valence_band_eV": null, "below_conduction_band_eV": null}]}, "structure": {"cell": {"a": 4.945, "c": 13.079}, "sites": [["Te", "6b", 0, 0, 0], ["O", "18e", 0.3644, 0, 0.25]], "relaxed_in": "r²SCAN", "starting_structure": "a measured one from the Crystallography Open Database"}, "ground_state": {"method": "r²SCAN", "program": "our DFT code", "energy_above_hull_meV_per_atom": 0, "magnetic_order": "none"}, "notes_on_the_results": {"notes": ["VASP then ran HSE06 on five of the defect's structures and on the perfect cell, with the atoms held. Those are the states that were stable in r²SCAN or might become so, and the hybrid hasn't tested any other charge. The valence-band top is the perfect cell's highest level, moved by r²SCAN's step from its k-point to the true top, and the gap of 2.9 eV is HSE06's by our DFT code. These values leave out spin–orbit coupling, which hardly changes the ground state's gap.", "As the Fermi level rises through the gap, the defect's charge goes from +4 to +2, then 0. No negative state was found to be stable in the gap.", "At a charge of 0, it has 3 O at 1.26 to 1.32 Å, where O had 2 Te at 1.92 Å, and lies 2.9 Å off the site, and one O atom has moved 0.7 Å off its site. At a charge of +2, it has 3 O at 1.26 to 1.31 Å, where O had 2 Te at 1.92 Å, and lies 3.0 Å off the site. At a charge of +4, it has 3 O at 1.25 to 1.31 Å, where O had 2 Te at 1.92 Å, and lies 3.0 Å off the site.", "At a charge of 0, HSE06 leaves a force of 0.8 eV/Å, net of any in the perfect cell, on an atom, so that state might gain up to some tenths of an eV by relaxing.", "Where this defect's charge is +3, +2 or +1, an atom has left its site, or a carrier lies some way off, so the defect has no clear centre. The size correction's point charge is then put at whichever of several places, among the defect's parts, makes the correction largest. One point charge describes so extended a defect only roughly, so those energies and their levels are less sure.", "Not every starting structure settled in the search for a distortion that traps an electron at a charge of +2, so a lower state at a charge of +1 may have been missed.", "No charge more positive than +4 was calculated, though it may reach one, so a level may be missing. At a charge of 0, +2 and +4 it has moved so far that it is really an interstitial beside a vacancy. Only the nearest neighbours are listed, so longer bonds may be left out.", "HSE06 often makes so wide a gap too narrow, by a few tenths of an eV or, in the widest, by over 2 eV, so levels may lie further from one edge or both than is given, and one just inside the true gap may be missed.", "At one or more charges, the potentials at the distant atoms, on which the correction for the supercell's size is aligned, disagree among themselves. So that correction is unusually uncertain there, and the values that it's likeliest to spoil aren't given."]}, "run_times": {"this_property": ["Our DFT code, r²SCAN single point (8 atoms, 100 k-points): 5 s on 4 vCPUs (AMD EPYC).", "Our DFT code, HSE06 single point with band energies (8 atoms, 100 k-points, bands at 2 k-points): 22 s on 16 vCPUs (AMD EPYC).", "Our DFT code, r²SCAN single point with band energies (8 atoms, 6×6×6 k-mesh, bands at 4 k-points): 5 s on 4 vCPUs (AMD EPYC).", "Our DFT code, r²SCAN DFPT Γ-point phonons, permittivity and Born charges with their ground state (8 atoms, 196 k-points, 196-point k-mesh for the density and further k-points of its own for the field's response): 22 s on 16 vCPUs (AMD EPYC).", "pydefect, finite-size charge corrections, 28 runs: 1 to 3 s each on 4 vCPUs (AMD EPYC), summing to 61 s.", "Its runs, timed or not, include those on the perfect crystal, and the semilocal search for the defect's structures."]}}